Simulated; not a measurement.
{"formula": "BaSrZn", "space_group": "I4mm", "property": "surface energy and work function", "of": {"face": "(1 0 1)", "terminations": ["half a plane of Sr, with Zn at 1.49 Å beneath it as cut", "half a plane of Sr, with Ba at 1.00 Å beneath it as cut"]}, "method": {"name": "r²SCAN on a slab", "program": "dft", "known_error": "In our r²SCAN tests on four faces of Fe and Ni, work functions were 0.25 to 1.0 eV too low, and Fe's mean surface energy matched measurement; other magnets' are untested."}, "notes": ["The slab was started in the crystal's magnetic order, and no other was tried at the face.", "The surface stress is rough: in our test on one face of a metal, it went from 0.8 to 1.9 N/m with the mesh and the thickness.", "Layers, chains or molecules can stay where the learned potential left them, with forces under the limit, so the outer atoms' moves are unsure.", "The cut leaves half of one plane on each side, and a face that ends in a whole plane can have very different values.", "The slab's two sides differ, so its energy and stress are their means, and any pair of numbers is in the order of the terminations.", "The slab is bare and stoichiometric. A learned potential (PET-OMat) chose its cut and starting positions, from which r²SCAN relaxed it, with its middle held. A reconstruction may have been missed, and no other thickness was tried."], "caution": "The crystal's structure or ground state is in some doubt; see the notes after the results.", "values": {"mean_surface_energy_J_per_m2": 0.57, "work_function_eV": [2.77, 2.46], "mean_tensile_surface_stress_averaged_over_directions_N_per_m": 0.1, "outer_atoms_move_out_from_slab_middle_A": [{"Sr": -0.23}, {"Sr": -0.17}]}, "structure": {"cell": {"a": 4.053, "c": 14.875}, "sites": [["Ba", "2a", 0, 0, 0], ["Sr", "2a", 0, 0, 0.2548], ["Zn", "2a", 0, 0, 0.6352]], "relaxed_in": "r²SCAN", "starting_structure": "a calculated one from the Open Quantum Materials Database", "slab": {"atoms": 24, "thickness_A": 15.6, "surface_cell": {"a": 4.05, "b": 15.42, "gamma": 90.0}}}, "ground_state": {"method": "r²SCAN", "program": "dft", "energy_above_hull_meV_per_atom": 4, "magnetic_order": "ferromagnetic", "kind_of_order_is_decided_in_this_method": false}, "notes_on_the_results": {"notes": ["The cut breaks 6.4 Ba–Zn (3.50 Å), 6.4 Sr–Zn (3.37 Å), 3.2 Ba–Ba (4.05 Å), 3.2 Sr–Sr (4.05 Å) and 1.6 Ba–Sr (3.79 Å) bonds per nm², for the two new faces together.", "Another cut of this face gives 0.57 J/m², as the mean of its two sides.", "The remaining notes are on the crystal's structure and ground state.", "The magnetic order is undecided, since no order with opposed spins was tried. DFT often gives a metal weak moments that the real one lacks, so this one's may not be real."]}, "run_times": {"this_property": ["The learned potential PET-OMat, first guess at the structure, which DFT may not use (3 atoms): 10 s on 4 vCPUs (AMD EPYC).", "The learned potential PET-OMat, screening and relaxations of candidate slabs, 3 runs (at most 96 atoms): from 26 s (1 face) to 74 s (12 faces) on 16 vCPUs, summing to 2.2 min.", "r²SCAN relaxation in a fixed cell, 5 runs (spin-polarised, cell with vacuum): from 14 s (6 atoms, 81 k-points, 3 steps) to 20 min (24 atoms, 18 k-points, 5 steps) on 16 vCPUs, summing to 29 min.", "r²SCAN single point, 4 runs (spin-polarised): from 4.1 min (6 atoms, 196 k-points, cell with vacuum) to 18 min (3 atoms, 1,666 k-points) on 4 vCPUs (Intel Xeon), summing to 48 min.", "r²SCAN single point, 6 runs (spin-polarised): from 57 s (6 atoms, 882 k-points) to 19 min (24 atoms, 42 k-points, cell with vacuum) on 16 vCPUs, summing to 42 min.", "Together these used 23 vCPU-hours.", "These runs were for 5 cuts of its faces together."]}}